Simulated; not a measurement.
{"formula": "LiMnPO4", "space_group": "Pnma", "property": "formation and cohesive energy", "units": {"formation energy": "eV per atom", "cohesive energy": "eV per atom"}, "notes": ["The measured volume is a single paper's, mostly at room temperature, and other papers' can differ from it by 1 or 2%.", "These energies are for 0 K, without zero-point motion, and without spin–orbit coupling unless their method names it.", "The starting structure is a measured one from the Crystallography Open Database, with 28 atoms in the primitive cell.", "The ground states with a U are in r²SCAN+U (U = 1.7 eV on Mn) and PBE+U (U = 3.9 eV on Mn).", "Each ground state has the lowest of a few collinear magnetic orders, which needn't be the real crystal's.", "A method without structure_from relaxed the crystal itself. Its time sums all of its runs on this crystal, with any search of magnetic orders. A method with structure_from starts from that ground state, whose runs its time leaves out, and so does one with relaxed_again_from, which then relaxes the crystal by its own method. Runs on elements and free atoms, which many crystals share, are mostly left out too. Machines differ, so like runs' times can differ severalfold. K-points are counted before symmetry."], "caution": "Some of these results are doubtful; see the notes after them.", "calculated": {"the local density approximation": [{"method": "LDA", "program": "dft", "notes": ["Its PAW files were made for PBE, and in tests two programs' LDA formation energies typically differed by 0.01 eV per atom, and by 0.02 in oxides."], "values": {"formation energy": -2.295}, "magnetic_order": "antiferromagnetic", "vCPU_hours": 1.0, "longest_run": "LDA single point with band energies (28 atoms, 140 k-points, bands at 72 k-points, spin-polarised): 31 s on 16 vCPUs (AMD EPYC)", "notes_on_the_results": {"notes": ["Its formation energy is from bcc Li (space group Im-3m), α-Mn (space group I-43m), black P (space group Cmce; measured enthalpies usually start from red P or else from white P, which lies higher) and O₂ molecules."]}}], "GGAs": [{"method": "BLYP", "program": "dft", "values": {"formation energy": -2.166}, "magnetic_order": "antiferromagnetic", "vCPU_hours": 0.99, "longest_run": "BLYP single point (56 atoms, 12 k-points, spin-polarised, light settings): 27 s on 4 vCPUs (AMD EPYC)"}, {"method": "PBE", "program": "dft", "values": {"formation energy": -2.094}, "magnetic_order": "antiferromagnetic", "vCPU_hours": 1.4, "longest_run": "PBE single point with band energies (28 atoms, 120 k-points, bands at 68 k-points, spin-polarised): 91 s on 16 vCPUs (Intel Xeon)"}, {"method": "PBEsol", "program": "dft", "values": {"formation energy": -2.125}, "magnetic_order": "antiferromagnetic", "vCPU_hours": 1.1, "longest_run": "PBEsol single point with band energies (28 atoms, 126 k-points, bands at 73 k-points, spin-polarised): 56 s on 16 vCPUs (Intel Xeon)"}, {"method": "revPBE", "program": "dft", "values": {"formation energy": -1.992}, "magnetic_order": "antiferromagnetic", "vCPU_hours": 0.83, "longest_run": "revPBE single point with band energies (28 atoms, 120 k-points, bands at 68 k-points, spin-polarised): 35 s on 16 vCPUs (AMD EPYC)"}, {"method": "RPBE", "program": "dft", "values": {"formation energy": -1.994}, "magnetic_order": "antiferromagnetic", "vCPU_hours": 0.79, "longest_run": "RPBE single point with band energies (28 atoms, 120 k-points, bands at 68 k-points, spin-polarised): 27 s on 16 vCPUs (AMD EPYC)"}], "GGAs with dispersion forces": [{"method": "PBE+D3", "program": "dft", "caution": "Some of these results are doubtful; see the notes after them.", "values": {"formation energy": -2.174}, "magnetic_order": "antiferromagnetic", "vCPU_hours": 0.87, "longest_run": "PBE+D3 single point with band energies (28 atoms, 126 k-points, bands at 73 k-points, spin-polarised): 24 s on 16 vCPUs (AMD EPYC)", "notes_on_the_results": {"notes": ["Its formation energy is from bcc Li (space group Im-3m), antiferromagnetic γ-Mn (space group I4/mmm, not its usual form), black P (space group Cmce; measured enthalpies usually start from red P or else from white P, which lies higher) and O₂ molecules."]}}, {"method": "revPBE+D3", "program": "dft", "caution": "Some of these results are doubtful; see the notes after them.", "values": {"formation energy": -2.138}, "magnetic_order": "antiferromagnetic", "vCPU_hours": 1.0, "longest_run": "revPBE+D3 single point with band energies (28 atoms, 126 k-points, bands at 7 k-points, spin-polarised): 34 s on 16 vCPUs (Intel Xeon)", "notes_on_the_results": {"notes": ["Its formation energy is from bcc Li (space group Im-3m), antiferromagnetic γ-Mn (space group I4/mmm, not its usual form), black P (space group Cmce; measured enthalpies usually start from red P or else from white P, which lies higher) and O₂ molecules."]}}], "meta-GGAs": [{"method": "r²SCAN", "program": "dft", "values": {"formation energy": -2.432, "cohesive energy": 5.23}, "magnetic_order": "antiferromagnetic", "vCPU_hours": 1.2, "longest_run": "r²SCAN single point with band energies (28 atoms, 126 k-points, bands at 73 k-points, spin-polarised): 28 s on 16 vCPUs (AMD EPYC)", "notes_on_the_results": {"notes": ["Its formation energy is from bcc Li (space group Im-3m), antiferromagnetic δ-Mn (space group Im-3m, lower in r²SCAN than its usual form), black P (space group Cmce; measured enthalpies usually start from red P or else from white P, which lies higher) and O₂ molecules."]}}, {"method": "r²SCAN+D3", "program": "dft", "caution": "Some of these results are doubtful; see the notes after them.", "values": {"formation energy": -2.477}, "magnetic_order": "antiferromagnetic", "vCPU_hours": 1.7, "longest_run": "r²SCAN+D3 single point with band energies (28 atoms, 126 k-points, bands at 73 k-points, spin-polarised): 2.5 min on 16 vCPUs (AMD EPYC)"}, {"method": "r²SCAN+D4", "program": "dft", "values": {"formation energy": -2.474}, "magnetic_order": "antiferromagnetic", "vCPU_hours": 1.3, "longest_run": "r²SCAN+D4 single point with band energies (28 atoms, 126 k-points, bands at 15 k-points, spin-polarised): 76 s on 16 vCPUs (AMD EPYC)"}, {"method": "r²SCAN+rVV10", "program": "dft", "values": {"formation energy": -2.467, "cohesive energy": 5.33}, "magnetic_order": "antiferromagnetic", "vCPU_hours": 1.2, "longest_run": "r²SCAN+rVV10 single point with band energies (28 atoms, 126 k-points, bands at 73 k-points, spin-polarised): 35 s on 16 vCPUs (AMD EPYC)", "notes_on_the_results": {"notes": ["Its formation energy is from bcc Li (space group Im-3m), antiferromagnetic δ-Mn (space group Im-3m, lower in r²SCAN+rVV10 than its usual form), black P (space group Cmce; measured enthalpies usually start from red P or else from white P, which lies higher) and O₂ molecules."]}}], "functionals with a Hubbard U": [{"method": "PBE+U", "program": "dft", "is_fitted_to_such_measurements": true, "notes": ["The reference energies of O₂, F₂, Cl₂ and each metal with a U, and most values of U, were fitted to measured formation enthalpies, which may have included this crystal's."], "values": {"formation energy": -2.553}, "magnetic_order": "antiferromagnetic", "vCPU_hours": 1.4, "longest_run": "PBE+U single point with band energies (28 atoms, 120 k-points, bands at 5 k-points, spin-polarised): 38 s on 16 vCPUs (AMD EPYC)", "notes_on_the_results": {"notes": ["Its formation energy is from bcc Li (space group Im-3m), Mn's fitted energy, black P (space group Cmce; measured enthalpies usually start from red P or else from white P, which lies higher) and O₂'s fitted energy."]}}, {"method": "r²SCAN+U", "program": "dft", "is_fitted_to_such_measurements": true, "notes": ["The reference energies of O₂, F₂, Cl₂ and each metal with a U, and most values of U, were fitted to measured formation enthalpies, which may have included this crystal's."], "values": {"formation energy": -2.533}, "magnetic_order": "antiferromagnetic", "vCPU_hours": 0.87, "longest_run": "r²SCAN+U single point with band energies (28 atoms, 126 k-points, bands at 26 k-points, spin-polarised): 1.8 min on 4 vCPUs (Intel Xeon 6975P-C)", "notes_on_the_results": {"notes": ["Its formation energy is from bcc Li (space group Im-3m), Mn's fitted energy, black P (space group Cmce; measured enthalpies usually start from red P or else from white P, which lies higher) and O₂'s fitted energy."]}}], "hybrid functionals": [{"method": "B3LYP", "program": "dft", "values": {"formation energy": -2.471}, "magnetic_order": "antiferromagnetic", "vCPU_hours": 4.6, "longest_run": "B3LYP relaxation (28 atoms, 18 k-points, spin-polarised, 7 steps): 2.9 min on 16 vCPUs (AMD EPYC)"}, {"method": "HSE06", "program": "dft", "values": {"formation energy": -2.395}, "magnetic_order": "antiferromagnetic", "vCPU_hours": 4.8, "longest_run": "HSE06 relaxation (28 atoms, 18 k-points, spin-polarised, 5 steps): 4.0 min on 16 vCPUs (AMD EPYC)"}, {"method": "HSEsol", "program": "dft", "values": {"formation energy": -2.462}, "magnetic_order": "antiferromagnetic", "vCPU_hours": 6.7, "longest_run": "HSEsol relaxation (28 atoms, 18 k-points, spin-polarised, 5 steps): 6.3 min on 16 vCPUs (AMD EPYC)"}, {"method": "PBE0", "program": "dft", "values": {"formation energy": -2.404}, "magnetic_order": "antiferromagnetic", "vCPU_hours": 5.2, "longest_run": "PBE0 single point (28 atoms, 18 k-points, spin-polarised): 2.9 min on 16 vCPUs (AMD EPYC)"}, {"method": "r²SCAN0", "program": "dft", "values": {"formation energy": -2.573}, "magnetic_order": "antiferromagnetic", "vCPU_hours": 5.3, "longest_run": "r²SCAN0 single point (28 atoms, 18 k-points, spin-polarised): 4.6 min on 16 vCPUs (Intel Xeon)"}, {"method": "r²SCANh", "program": "dft", "values": {"formation energy": -2.499}, "magnetic_order": "antiferromagnetic", "vCPU_hours": 4.0, "longest_run": "r²SCANh relaxation (28 atoms, 18 k-points, spin-polarised, 6 steps): 2.4 min on 16 vCPUs (AMD EPYC)"}]}, "notes_on_the_results": {"notes_on_several_methods": [{"methods": ["BLYP", "PBE", "PBEsol", "revPBE", "RPBE"], "note": "Its formation energy is from bcc Li (space group Im-3m), α-Mn (space group I-43m, taken as ferrimagnetic, unlike the real metal), black P (space group Cmce; measured enthalpies usually start from red P or else from white P, which lies higher) and O₂ molecules."}, {"methods": ["PBE+D3", "revPBE+D3", "r²SCAN+D3", "HSE06+D3"], "note": "D3's coefficients change steeply with this crystal's size, which may have given it a false cell, energy, modulus or magnetic order."}, {"methods": ["r²SCAN+D3", "r²SCAN+D4", "B3LYP", "HSE06", "HSEsol", "PBE0", "r²SCAN0", "r²SCANh"], "note": "Its formation energy is from bcc Li (space group Im-3m), antiferromagnetic δ-Mn (space group Im-3m, not its usual form), black P (space group Cmce; measured enthalpies usually start from red P or else from white P, which lies higher) and O₂ molecules."}]}}